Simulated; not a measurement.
{"formula": "Nb2AlB6", "space_group": "P6/mmm", "property": "orbital make-up of the electronic states", "method": {"name": "r²SCAN, with Löwdin's projections of the states", "program": "our DFT code", "known_error": "In our tests on 61 crystals, our DFT code and VASP agreed within 0.05 eV on a centre and 1 point on a share nine times in ten, but another choice of orbitals often changes a share by 10 to 60% of itself, and typically moves a centre by 0.1 eV, or by 0.3 for an early metal's d and 0.7 for a metal's p."}, "notes": ["Our DFT code projects the states on free atoms' orbitals, made orthogonal by Löwdin's method, and our own script averages over energy, so counts and shares are approximate.", "A shell's centre is the mean energy of the middle 80% of its filled states, over all its element's atoms, and its marks are the means around their 10% and 90% points. Its count includes its share of the bonds, so a formally empty shell has one too.", "Energies are from the Fermi level, and states are counted down to −17 eV. A shell may have gaps between its marks, so its centre is a mean and needn't be a level. Weight in a distant band can pull a mark far out, and the centre too.", "Densities of states are of both spins, and are converged to about 5%, except beside narrow peaks and in dips. Those at the Fermi level are averaged over about 0.1 eV, so beside a steep edge they take in its tail.", "The rest of the states lies in shells that aren't named, such as most elements' outer s, or in no orbital, as between the atoms. Most metals' empty p shells aren't projected on, so their neighbours' counts and shares take in part of that weight."], "values": {"filled_shells": {"Nb 4d": {"electrons_per_atom": 4.1, "centre_eV": -4.19, "lower_mark_eV": -9.4, "upper_mark_eV": -0.8}, "Al 3p": {"electrons_per_atom": 1.4, "centre_eV": -8.79, "lower_mark_eV": -13.9, "upper_mark_eV": -3.4}, "B 2p": {"electrons_per_atom": 2.6, "centre_eV": -5.96, "lower_mark_eV": -10.9, "upper_mark_eV": -2.6}}, "states_at_the_fermi_level_per_eV_per_atom": 0.28, "mean_states_per_eV_per_atom_in_ranges_from_the_fermi_level": {"−1.5 to 0 eV": 0.17, "−0.3 to 0 eV": 0.22, "0 to 0.3 eV": 0.29, "0 to 1.5 eV": 0.3}, "shares_at_the_fermi_level_percent": {"Nb 4d": 68, "B 2p": 26, "Al 3p": 1, "the rest": 5}, "states_at_the_fermi_level_per_eV_per_atom_of_its_element": {"Nb 4d": 0.84, "Al 3p": 0.033, "B 2p": 0.11}}, "structure": {"cell": {"a": 3.028, "c": 10.222}, "sites": [["Nb", "2e", 0, 0, 0.3351], ["Al", "1a", 0, 0, 0], ["B", "2d", "1/3", "2/3", 0.5], ["B", "4h", "1/3", "2/3", 0.1582]], "relaxed_in": "r²SCAN", "starting_structure": "a calculated one from the Materials Project"}, "ground_state": {"method": "r²SCAN", "program": "our DFT code", "energy_above_hull_meV_per_atom": 43, "magnetic_order": "none"}, "notes_on_the_results": {"notes": ["Within 1.5 eV of the Fermi level the density of states, per eV and atom and averaged over about 0.1 eV, is highest (0.33) at the upper end of that range. Within 1.5 eV of the Fermi level it is lowest (0.12) at −0.65 eV."]}, "run_times": {"this_property": ["Our DFT code, r²SCAN single point with density of states (9 atoms, 676 k-points, 4,375-point k-mesh for the density of states): 17 s on 4 vCPUs (AMD EPYC)."]}}